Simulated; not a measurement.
{"formula": "NiRu3As8", "space_group": "P2/m", "property": "band gap", "method": {"name": "HSE06, without phonons or spin–orbit coupling", "program": "dft", "known_error": "In our tests HSE06 closed several narrow gaps, of up to 0.3 eV, and an optical one of 0.75 eV. A zero can also be false where the real crystal has a lower symmetry."}, "structure": {"cell": {"a": 5.366, "b": 3.047, "c": 12.258, "beta": 89.94}, "sites": [["Ni", "1a", 0, 0, 0], ["Ru", "1c", 0, 0, 0.5], ["Ru", "2n", 0.4977, 0.5, 0.2457], ["As", "2m", 0.1705, 0, 0.8194], ["As", "2m", 0.1727, 0, 0.3154], ["As", "2n", 0.318, 0.5, 0.063], ["As", "2n", 0.3282, 0.5, 0.5677]], "relaxed_in": "r²SCAN", "starting_structure": "a calculated one, made by putting other elements into a structure from the Materials Project or the Crystallography Open Database and relaxing it with the learned potential PET-OMat"}, "values": {"band_gap_eV": 0.0}, "ground_state": {"method": "r²SCAN", "program": "dft", "energy_above_hull_meV_per_atom": 28, "band_gap_eV": 0.0, "magnetic_order": "none"}, "run_times": {"this_property": ["HSE06 single point with band energies (12 atoms, 90 k-points, bands at 6 k-points): 65 s on 16 vCPUs (AMD EPYC)."]}}